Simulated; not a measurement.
{"formula": "AmHf(BO3)2", "space_group": "R-3c", "property": "Bader charges", "method": {"name": "r²SCAN, with Bader's analysis of the density", "program": "our DFT code", "known_error": "In our tests on over 100 crystals, our DFT code's and VASP's mean charges of an element differed by 0.01 e in the median, and by about 0.3 e at most, in perchlorates, where our DFT code's match a calculation with all the electrons."}, "notes": ["A Bader charge is not an oxidation state: in a salt it's usually smaller, and in an alloy it also counts how the atoms share the space.", "Our own script averages the atoms' charges, and gives any maximum of the density on a bond between two like atoms of a non-metal or metalloid to those atoms.", "The values leave out spin–orbit coupling.", "The remaining notes are on the crystal's structure and ground state.", "Nearly all the compounds of Am from which the hull is built are copies of like elements' compounds, so a missing competing phase is likelier than usual.", "A partly filled 5f shell has several states in r²SCAN, and a calculation can end in one that is up to 0.1 eV per atom above the lowest, with another gap and another ranking of the magnetic orders. In our tests against measurement, r²SCAN bound trivalent americium too weakly, by about 0.8 eV for each Am atom, and tetravalent by 0.4. So it can make americium divalent where it really isn't.", "The ground state's moments on americium are the spins alone, without the orbital moments that spin–orbit coupling brings. In trivalent americium, the usual kind, the orbital moment cancels the spin, so americium may really have no moment.", "r²SCAN puts the filled 5f levels of americium too high and the empty ones too low, so the real gap may be much wider than r²SCAN's, as it was by 1.5 to 2 eV in our tests of three dioxides.", "With spin–orbit coupling a gap in r²SCAN is usually too narrow, so it needn't be nearer the real one than the gap without.", "r²SCAN can choose the wrong magnetic order, or give one to a crystal that really has none."], "caution": "The crystal's structure or ground state is in some doubt; see the notes after the results.", "values": {"mean_charges_e": {"Am": 1.67, "Hf": 2.79, "B": 2.42, "O": -1.55}, "mean_basin_volumes_Å3": {"Am": 21.5, "Hf": 9.9, "B": 1.6, "O": 14.5}}, "structure": {"cell": {"a": 5.036, "c": 33.281}, "sites": [["Am", "6a", 0, 0, 0.25], ["Hf", "6b", 0, 0, 0], ["B", "12c", 0, 0, 0.1303], ["O", "36f", 0.0366, 0.4265, 0.2964]], "relaxed_in": "r²SCAN", "starting_structure": "a guess, made by putting other elements into another crystal's structure, with its cell estimated from like compounds, by learned potentials and a fit to DFT's volumes"}, "ground_state": {"method": "r²SCAN", "program": "our DFT code", "energy_above_hull_meV_per_atom": 18, "magnetic_order": "ferromagnetic", "kind_of_order_is_decided_in_this_method": false}, "notes_on_the_results": {"notes": ["The remaining notes are on the crystal's structure and ground state.", "The magnetic order is undecided, since the lowest states are too close to rank with confidence.", "The gap depends on the order: in r²SCAN and on the same k-points, another state, with opposed spins and no net moment, has a gap that is 0.09 eV wider."]}, "run_times": {"this_property": ["Our DFT code, r²SCAN single point with Bader charges (20 atoms, 200 k-points, spin-polarised): 23 s on 16 vCPUs (Intel Xeon)."]}}